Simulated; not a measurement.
{"formula": "AlPO4", "space_group": "P2/c", "property": "effective masses", "method": {"name": "r²SCAN without spin–orbit coupling or phonons, as the bare bands' conductivity masses, averaged over each edge's carriers at 300 K", "program": "The DFT code and BoltzTraP2 26.3.1", "known_error": "We have no test on bands as narrow as its holes', whose masses depend strongly on the functional, and whose real carriers often hop as small polarons, while in our tests the electrons' masses of 12 semiconductors were 8% off HSE06's."}, "notes": ["A carrier's mass is the harmonic mean over directions.", "The distance to the next band is the least at one k-point, among the states within 0.1 eV of the edge.", "Coordinates of k are in the reciprocal axes of the conventional cell.", "The remaining notes are on the crystal's structure and ground state.", "The gap in r²SCAN is typically 20 to 30% too narrow, by our tests."], "values": {"electron_mass_mₑ": 0.52, "electron_masses_by_direction_mₑ": {"at 11° from a": 0.51, "across that direction": 0.52}, "electron_density_of_states_mass_mₑ": 0.51, "effective_density_of_conduction_states_at_300_K_per_cm3": 9.1e+18, "conduction_bottom_at": "Γ", "distance_to_the_next_conduction_band_eV": 1.28, "hole_mass_mₑ": 9.1, "hole_masses_by_direction_mₑ": {"at 14° from a": 5.3, "along b": 12, "at 14° from the normal to the ab plane": 19}, "hole_density_of_states_mass_mₑ": 8.8, "effective_density_of_valence_states_at_300_K_per_cm3": 6.5e+20, "valence_top_at": "zone-boundary point k = (0, 0.5, 0)", "distance_to_the_next_valence_band_eV": 0.0}, "structure": {"cell": {"a": 10.88, "b": 4.872, "c": 8.74, "beta": 90.26}, "sites": [["Al", "2e", 0, 0.0372, 0.25], ["Al", "4g", 0.3342, 0.2446, 0.9844], ["P", "2f", 0.5, 0.4623, 0.25], ["P", "4g", 0.1668, 0.2605, 0.5154], ["O", "4g", 0.0689, 0.2374, 0.3904], ["O", "4g", 0.1145, 0.1649, 0.6683], ["O", "4g", 0.205, 0.4395, 0.0307], ["O", "4g", 0.2809, 0.0916, 0.4731], ["O", "4g", 0.3977, 0.3546, 0.8127], ["O", "4g", 0.4473, 0.2777, 0.1247]], "relaxed_in": "r²SCAN", "starting_structure": "a measured one from the Crystallography Open Database"}, "ground_state": {"method": "r²SCAN", "program": "dft", "energy_above_hull_meV_per_atom": 0, "magnetic_order": "none"}, "run_times": {"this_property": ["r²SCAN single point with band energies, 5 runs (36 atoms, 24 k-points): from 11 s (bands at 39 k-points) to 68 s (bands at 320 k-points) on 16 vCPUs, summing to 3.1 min.", "BoltzTraP2, band interpolation and Boltzmann transport (36 atoms, 12 bands, 531 irreducible k-points): 7 s on 4 vCPUs (Intel Xeon).", "Together these used 51 vCPU-minutes."]}}